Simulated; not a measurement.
{"formula": "Mg2Ga2SeS4", "space_group": "P-3m1", "property": "point defect", "of": {"defect": "Zn on Ga's site"}, "method": {"name": "r²SCAN+rVV10 supercell at one k-point, searched from several starting structures in PBEsol, corrected for its size, and set against HSE06's band edges", "program": "VASP 6.6.1, with our DFT code for the band edges and the permittivity, and pydefect 0.10.1 for the correction", "known_error": "Twenty-four acceptors' levels were 0.26 eV from measured ones on average, and mostly too deep; formation energies were 0.5 eV off for Schottky and Frenkel pairs, nearly all in halides, and a like calculation of neutral oxygen vacancies was 0.8 eV off."}, "notes": ["Charges from +1 to −1 were calculated, in a supercell of 63 atoms whose images lie 9.9 Å apart. There, at one mean-value k-point, away from Γ, VASP relaxed ten defect structures with PBEsol, and then, with r²SCAN+rVV10, the best at each charge that the defect held. A relaxation stops, often at its first step in the second functional, once it is predicted to gain under 4 meV more in the first or 8 meV in the second, and that gain is counted. One that runs out of steps may have up to 50 meV left. The size correction (after Kumagai and Oba) uses a static permittivity of 7.3 to 10.8 by axis.", "Only the nearest neighbours are listed, so longer bonds may be left out."], "caution": "Some of these results are doubtful; see the notes after them.", "structure": {"cell": {"a": 3.734, "c": 15.343}, "sites": [["Mg", "2d", "1/3", "2/3", 0.1056], ["Ga", "2d", "1/3", "2/3", 0.6661], ["Se", "1a", 0, 0, 0], ["S", "2d", "1/3", "2/3", 0.3971], ["S", "2d", "1/3", "2/3", 0.8084]], "relaxed_in": "r²SCAN+rVV10", "starting_structure": "a calculated one, made by putting other elements into a structure from the Materials Project or the Crystallography Open Database and relaxing it with the learned potential PET-OMat"}, "values": {"host_band_gap_eV": 1.34, "stable_charges": [0, -1], "transition_levels": [{"charges": "0/-1", "above_valence_band_eV": 0.16, "below_conduction_band_eV": 1.18, "kind": "shallow acceptor"}], "formation_energy_with_fermi_level_at_valence_band_top_eV": {"0": 0.32, "-1": 0.48}, "formation_energy_with_fermi_level_in_mid_gap_eV": -0.19, "growth_for_these_energies": {"favours_the_defect": "most", "chemical_potentials_from_elements_at_0_K_eV": {"Zn": -1.84, "Ga": -1.84}, "in_equilibrium_with": ["the phases into which the crystal would decompose, in its place", "elemental Se", "solid MgS from the Materials Project", "solid MgGa₂S₄ from the Materials Project", "solid Mg₃Ga₄Se₄S₅ from our own calculations", "solid ZnGa₂S₄ from the Materials Project"]}}, "ground_state": {"method": "r²SCAN+rVV10", "program": "our DFT code", "energy_above_hull_meV_per_atom": 42, "magnetic_order": "none"}, "notes_on_the_results": {"notes": ["Aligned by the mean electrostatic potential, HSE06's valence-band top lies 0.27 eV below r²SCAN+rVV10's, and its conduction-band bottom 0.19 eV above r²SCAN+rVV10's, whose gap is 0.88 eV with the supercell's settings. Unless it is said below, a deep level stays put while those edges move, so its depth changes by that edge's shift.", "The level (0/−1) is shallow: no deeper state of its hole was found by a search that began in PBEsol, and a hydrogen-like model with a calculated band mass of 1.1 free-electron masses binds it by roughly 0.16 eV.", "At a charge of −1, it has 4 S at 2.23 to 2.42 Å, where Ga had 4 S at 2.18 to 2.36 Å.", "These energies put the crystal 42 meV per atom above its competing phases of other formulas, so it is taken as level with them, which narrows the chemical potentials' range or fixes them.", "With the Fermi level at the valence-band top, the formation energy is 1.96 eV at a charge of +1. By these runs that charge is never stable, and in a larger cell the defect may not keep it.", "With the Fermi level less than 0.86 eV below the conduction-band bottom its energy is below zero, so it would form until it had pushed the Fermi level back.", "The remaining notes are on the crystal's structure and ground state.", "At its size, the gap in r²SCAN+rVV10 is typically 20 to 40% too narrow, by our tests, and can be under half the real one."]}, "run_times": {"this_property": ["Our DFT code, r²SCAN single point (9 atoms, 72 k-points): 4 s on 4 vCPUs (Intel Xeon 6975P-C).", "Our DFT code, r²SCAN single point (9 atoms, 300 k-points): 3 s on 16 vCPUs (AMD EPYC).", "Our DFT code, r²SCAN single point with band energies, 3 runs (9 atoms, 144 k-points): from 10 s (bands at 4 k-points) to 38 s (bands at 95 k-points) on 4 vCPUs, summing to 61 s.", "Our DFT code, HSE06 single point (9 atoms, 98 k-points): 23 s on 16 vCPUs (Intel Xeon).", "Our DFT code, r²SCAN DFPT Γ-point phonons, permittivity and Born charges with their ground state (9 atoms, 144 k-points, 432-point k-mesh for the density and further k-points of its own for the field's response): 3.1 min on 4 vCPUs (Intel Xeon 6975P-C).", "pydefect, finite-size charge corrections, 9 runs: 2 s each on 4 vCPUs, summing to 18 s.", "Its runs, timed or not, include those on the perfect crystal, and any on an element, but not those behind its hull of competing phases."]}}